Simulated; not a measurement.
{"formula": "HfZr2Au", "space_group": "P4mm", "property": "orbital make-up of the electronic states", "method": {"name": "r²SCAN, with Löwdin's projections of the states", "program": "our DFT code", "known_error": "In our tests on 61 crystals, our DFT code and VASP agreed within 0.05 eV on a centre and 1 point on a share nine times in ten, but another choice of orbitals often changes a share by 10 to 60% of itself, and typically moves a centre by 0.1 eV, or by 0.3 for an early metal's d and 0.7 for a metal's p."}, "notes": ["Our DFT code projects the states on free atoms' orbitals, made orthogonal by Löwdin's method, and our own script averages over energy, so counts and shares are approximate.", "A shell's centre is the mean energy of the middle 80% of its filled states, over all its element's atoms, and its marks are the means around their 10% and 90% points. Its count includes its share of the bonds, so a formally empty shell has one too.", "Energies are from the Fermi level, and states are counted down to −12 eV, or −17 for Hf 5d and Zr 4d. A shell may have gaps between its marks, so its centre is a mean and needn't be a level. Weight in a distant band can pull a mark far out, and the centre too.", "Densities of states are of both spins, and are converged to about 5%, except beside narrow peaks and in dips. Those at the Fermi level are averaged over about 0.1 eV, so beside a steep edge they take in its tail.", "The rest of the states lies in shells that aren't named, such as most elements' outer s, or in no orbital, as between the atoms. Most metals' empty p shells aren't projected on, so their neighbours' counts and shares take in part of that weight.", "These states are calculated without spin–orbit coupling, which would split Au 5d and Hf 5d."], "structure": {"cell": {"a": 3.226, "c": 8.185}, "sites": [["Hf", "1a", 0, 0, 0], ["Zr", "1a", 0, 0, 0.4651], ["Zr", "1b", 0.5, 0.5, 0.74], ["Au", "1b", 0.5, 0.5, 0.2223]], "relaxed_in": "r²SCAN", "starting_structure": "a calculated one from the Alexandria database"}, "values": {"filled_shells": {"Hf 5d": {"electrons_per_atom": 3.0, "centre_eV": -1.96, "lower_mark_eV": -5.6, "upper_mark_eV": -0.4}, "Zr 4d": {"electrons_per_atom": 3.1, "centre_eV": -1.42, "lower_mark_eV": -3.6, "upper_mark_eV": -0.4}, "Au 5d": {"electrons_per_atom": 9.5, "centre_eV": -5.41, "lower_mark_eV": -6.2, "upper_mark_eV": -3.9}}, "states_at_the_fermi_level_per_eV_per_atom": 0.63, "mean_states_per_eV_per_atom_in_ranges_from_the_fermi_level": {"−1.5 to 0 eV": 1.02, "−0.3 to 0 eV": 0.66, "0 to 0.3 eV": 0.83, "0 to 1.5 eV": 0.97}, "shares_at_the_fermi_level_percent": {"Zr 4d": 52, "Hf 5d": 25, "Au 5d": 2, "the rest": 20}, "states_at_the_fermi_level_per_eV_per_atom_of_its_element": {"Hf 5d": 0.64, "Zr 4d": 0.66, "Au 5d": 0.049}}, "ground_state": {"method": "r²SCAN", "program": "our DFT code", "energy_above_hull_meV_per_atom": 52, "magnetic_order": "none"}, "notes_on_the_results": {"notes": ["Within 1.5 eV of the Fermi level the density of states, per eV and atom and averaged over about 0.1 eV, is highest (1.50) at +0.90 eV. Within 1.5 eV of the Fermi level it is lowest (0.55) at −0.05 eV."]}, "run_times": {"this_property": ["Our DFT code, r²SCAN single point with density of states (4 atoms, 605 k-points, 3,200-point k-mesh for the density of states): 65 s on 4 vCPUs (Intel Xeon)."]}}